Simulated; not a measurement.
{"formula": "Ca6Ag2Zn", "space_group": "Fmmm", "property": "optical response and colour of a metal", "method": {"name": "r²SCAN", "program": "dft", "known_error": "In our tests on 21 metals, its reflectance near 633 nm missed the measured one by 4 percentage points in the median, but by 19 to 28 in copper, TiN and AuAl₂, and in an earlier test by 38 in VN."}, "notes": ["The spectrum is that of independent particles, without local fields or spin–orbit coupling. The free electrons' damping isn't calculated, but taken as 0.1 eV. The transitions between bands are smeared by 0.1 eV, and their lifetimes, which would smooth peaks and dips, are left out.", "A reflectance is a flat surface's at normal incidence, and the colour is that of its mirror reflection in daylight. They and ε are means over polarisations. The film is free-standing and has that mean ε, and the sunlight is AM1.5G. The sphere is far smaller than the wavelength, and a value for a range is a mean over photon energy.", "r²SCAN puts the filled d bands of Ag too high, so any transitions from them begin too low, in a true metal by some tenths of an eV.", "The lowest plasmon is taken as the first energy at which ε₁ rises through zero with an ε₂ under 2, or under 5 if that zero is sharp. The strongest peak of energy loss can lie far higher. Over 8 eV ε₁ often grazes zero, so the plasmon can be many eV wide, and another zero could have counted. Its energy hasn't been tested against measurement."], "structure": {"cell": {"a": 5.267, "b": 13.275, "c": 15.78}, "sites": [["Ca", "8h", 0, 0.3655, 0], ["Ca", "16m", 0, 0.1342, 0.1664], ["Ag", "8i", 0, 0, 0.3347], ["Zn", "4a", 0, 0, 0]], "relaxed_in": "r²SCAN", "starting_structure": "a calculated one from the Alexandria database"}, "values": {"unscreened_plasma_energy_of_free_electrons_eV": 4.2, "least_unscreened_plasma_energy_over_polarisations_eV": 4.03, "polarisation_of_plasmon_and_onset": "none, as they are those of the mean ε", "lowest_plasmon_eV": 9.89, "interband_onset_eV": null, "reflectance_percent": {"450 nm": 50, "550 nm": 77, "633 nm": 81, "650 nm": 81}, "permittivity_at_633_nm": {"ε1": -10, "ε2": 4.5}, "interband_ε2": {"0.5 eV": 46, "0.75 eV": 19, "1 eV": 16, "1.25 eV": 15, "1.5 eV": 14, "2 eV": 3.9, "3 eV": 2.7, "5 eV": 3.4}, "plasmonic_quality_−ε1/ε2_at_633_nm": 2.3, "colour_CIELAB": {"L*": 89, "a*": -2, "b*": 20, "C*": 21}, "sunlight_absorbed_by_an_opaque_piece_percent": 27, "daylight_through_a_10_nm_film_percent": 63, "width_of_hyperbolic_range_eV": 0.0, "absorption_of_a_small_sphere_in_water_um2_per_um3": {"400 to 700 nm": 62, "700 to 1350 nm": 5.0}, "mean_interband_ε2_from_800_to_2500_nm": 19}, "ground_state": {"method": "r²SCAN", "program": "dft", "energy_above_hull_meV_per_atom": 28, "magnetic_order": "none"}, "notes_on_the_results": {"notes": ["The free electrons' plasma energy is 4.20 eV (4.3 along a, 4.3 along b and 4.0 along c). The mean ε₁ first rises through zero at 3.97 eV, but with an ε₂ of 2.7 that is too damped to count as a plasmon. With such a loss a zero counts only if its width is under a fifth of its energy, and this one's width is 2.14 eV. The lowest zero that is sharp, or has little loss, is the plasmon at 9.89 eV. By axis, the lowest plasmons are: none under 8 eV (a zero at 4.05 eV is too damped) along a, 3.38 eV along b and none under 8 eV (a zero at 4.08 eV is too damped) along c.", "Up to 8 eV, the mean ε₂ of the transitions between bands has local peaks of 3.2 at 2.8 eV and 3.5 at 4.4 eV. It is already over 1 at 0.3 eV, the lowest energy that is looked at, so no onset is given. A clear window, in which it stays under 1 just above the plasmon, is looked for only where the plasmon lies under 5 eV.", "At 633 nm, depending on the polarisation, it reflects 79% along a, 84% along b and 79% along c, a contrast of 4 points by the unrounded values.", "Between 0.5 and 5 eV, a small sphere of it in water absorbs with its most prominent peak at 2.53 eV, where its cross-section for each volume is 97 μm² per μm³ and ε is −2.8 + 2.5i for the polarisation that absorbs most. The sphere's plasmon needs ε₁ near −3.5 and a small ε₂.", "From 3.39 eV to 4.07 eV, ε₁ is negative for one polarisation and positive for another, and that is the widest of several such stretches. But to count as hyperbolic it has to be larger in size than ε₂ in both, and no such range is 0.05 eV wide. Within that stretch it comes nearest at 3.51 eV, where ε is −0.85 + 2.5i along a, 0.74 + 2.3i along b and −0.76 + 2.6i along c."]}, "run_times": {"this_property": ["r²SCAN single point with independent-particle optics (9 atoms, 256 k-points, 128-point k-mesh for the optics, 162 bands, k·p interpolation between the k-points): 2.7 min on 4 vCPUs (AMD EPYC)."]}}